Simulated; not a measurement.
{"formula": "LiPrGe2", "space_group": "Pnma", "property": "surface energy and work function", "of": {"face": "(0 0 1)", "termination": "Ge, with Pr at 0.51 Å beneath it as cut"}, "method": {"name": "r²SCAN on a slab", "program": "our DFT code", "known_error": "In our r²SCAN tests, work functions were 0.2 eV too low on average and up to 0.7 (37 faces of 16 crystals), and five elements' mean surface energies within 21% of measurement; compounds' are untested."}, "notes": ["The surface stress is rough: in our test on one face of a metal, it went from 0.8 to 1.9 N/m with the mesh and the thickness.", "The cut breaks 19.2 Pr–Ge (3.22 to 3.26 Å), 12.8 Li–Pr (3.54 Å) and 6.4 Li–Ge (2.59 Å) bonds per nm², for the two new faces together.", "The slab is bare and stoichiometric. A learned potential (PET-OMat) chose its cut and starting positions, from which r²SCAN relaxed it. A reconstruction may have been missed, and no other thickness was tried.", "The remaining notes are on the crystal's structure and ground state.", "Pr is calculated as trivalent, with its 4f electrons held in the core, so their moment and levels are left out. Its PAW file is pslibrary's, regenerated with an added f projector that was set by agreement with VASP."], "caution": "The crystal's structure or ground state is in some doubt; see the notes after the results.", "structure": {"cell": {"a": 7.866, "b": 3.965, "c": 10.774}, "sites": [["Li", "4c", 0.0081, 0.25, 0.1107], ["Pr", "4c", 0.3611, 0.25, 0.8651], ["Ge", "4c", 0.2795, 0.25, 0.5687], ["Ge", "4c", 0.342, 0.25, 0.1822]], "relaxed_in": "r²SCAN", "starting_structure": "a measured one from the Crystallography Open Database", "slab": {"atoms": 16, "thickness_A": 10.8, "surface_cell": {"a": 3.96, "b": 7.87, "gamma": 90.0}}}, "values": {"surface_energy_J_per_m2": 1.05, "work_function_eV": 3.41, "tensile_surface_stress_averaged_over_directions_N_per_m": -0.5, "outer_atoms_move_out_from_slab_middle_A": {"Ge": -0.04}}, "ground_state": {"method": "r²SCAN", "program": "our DFT code", "energy_above_hull_meV_per_atom": 0, "magnetic_order_without_4f_moments": "none"}, "notes_on_the_results": {"notes": ["Another cut of this face gives 1.06 J/m².", "The remaining notes are on the crystal's structure and ground state.", "Learned potentials relaxed some other structures of this formula and put them higher, and DFT didn't calculate them, so one may still be lower."]}, "run_times": {"this_property": ["The learned potential PET-OMat, first guess at the structure, which DFT may not use (16 atoms): 9 s on 4 vCPUs (Intel Xeon).", "The learned potential PET-OMat, screening and relaxations of candidate slabs, 3 runs (at most 112 atoms): from 48 s (1 face) to 3.6 min (14 faces) on 16 vCPUs (AMD EPYC), summing to 5.4 min.", "Our DFT code, r²SCAN relaxation in a fixed cell, 4 runs (cell with vacuum): from 22 s (16 atoms, 50 k-points, 6 steps) to 72 s (32 atoms, 40 k-points, 6 steps) on 16 vCPUs, summing to 3.0 min.", "Our DFT code, r²SCAN single point, 7 runs: from 18 s (16 atoms, 98 k-points, cell with vacuum) to 83 s (48 atoms, 42 k-points, cell with vacuum) on 16 vCPUs (Intel Xeon), summing to 4.7 min.", "Together these used 3.5 vCPU-hours.", "These runs were for 4 cuts of its faces together."]}}